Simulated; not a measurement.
{"formula": "Co2Al9", "space_group": "P2_1/c", "property": "dilute substitutional solute", "of": {"solute": "Bi"}, "method": {"name": "r²SCAN supercell, relaxed in a fixed cell and corrected for its strain", "program": "dft", "known_error": "In pure non-magnetic metals, plain r²SCAN missed 22 measured heats of solution by 0.13 eV on average and up to 0.5, 32 changes of volume by 0.6 Å³ and up to 3.8, with transition metals' the worst, and 18 bindings with a vacancy by 0.07 eV and up to 0.2, and all three heats at saturation were 0.3 to 0.7 eV too high; no compound was checked."}, "notes": ["One atom of Bi took the place of one of Al or Co in a supercell of 88 atoms that repeats every 11.8 Å, and the atoms were relaxed in the fixed cell. Each of six unlike sites was calculated.", "An element's sites are numbered in the order in which the structure lists them."], "structure": {"cell": {"a": 6.144, "b": 6.234, "c": 8.473, "beta": 95.11}, "sites": [["Co", "4e", 0.2636, 0.1179, 0.8335], ["Al", "2a", 0, 0, 0], ["Al", "4e", 0.0874, 0.71, 0.2296], ["Al", "4e", 0.216, 0.1141, 0.5435], ["Al", "4e", 0.3905, 0.6915, 0.4972], ["Al", "4e", 0.4068, 0.0362, 0.267]], "relaxed_in": "r²SCAN", "starting_structure": "a calculated one from the Materials Project"}, "values": {"replaces": "Al", "site": ["Al", "4e", 0.4068, 0.0362, 0.267], "heat_of_solution_from_its_element_eV": 1.71, "chemical_potential_of_the_replaced_atom_for_that_heat_from_its_element_eV": -0.06, "heat_of_solution_at_saturation_eV": 1.71, "change_of_volume_Å3_per_solute_atom": 12.4}, "ground_state": {"method": "r²SCAN", "program": "dft", "energy_above_hull_meV_per_atom": 0, "magnetic_order": "none"}, "notes_on_the_results": {"notes": ["Its heat of solution on Al5 is 1.71 eV, counted from rhombohedral Bi (space group R-3m). That is for the growth of the host that favours the solute most, with a chemical potential, counted from the element at 0 K, of −0.06 eV for Al, in equilibrium with solid CoAl₃ (structure by analogy). The heat would be 1.75 eV on Al3, 1.93 eV on Al2, 2.09 eV on Al4, 3.06 eV on Al1 and 3.46 eV on Co, in the growth that favours each. So those differences needn't be site preferences. The Bi prefers the site of Al5 to that of Co by 2.03 eV where the host is grown poorest in Al, and the site of Al5 to that of Co by 1.69 eV where it is poorest in Co. None of the compounds of Bi that were calculated would form first in that growth, so the heat at saturation is the same. The higher the heat at saturation, the less dissolves.", "With the Bi on Al5, relaxing moves the nearest atoms: 2 Co by 0.04 Å outwards; 6 Al by 0.03 to 0.33 Å outwards. The Bi ends 0.29 Å off the site, and as nearest neighbours has 2 Co at 2.59 Å and 7 Al at 2.83 to 3.06 Å. By the cell's stress and the host's bulk modulus, each atom of Bi would swell the crystal by 12.4 Å³, or 84% of a mean atom's volume. For the fixed cell's strain, 0.03 eV has been taken off its energy there. For a large misfit, larger cells changed the heats by up to 0.2 eV in our three tests, and may change them by more. This state has no moments, and no run started with one on the solute.", "On Al3 the Bi would change the volume by +11.1 Å³, and has 2 Co at 2.57 to 2.65 Å and 8 Al at 2.90 to 3.08 Å. On Al2 it would change the volume by +12.8 Å³, and has 2 Co at 2.54 to 2.59 Å and 8 Al at 2.86 to 3.11 Å. On Al4 it would change the volume by +12.8 Å³, and has 2 Co at 2.60 to 2.64 Å and 10 Al at 2.84 to 3.04 Å. On Al1 it would change the volume by +16.1 Å³, ends 0.67 Å off the site, and has 2 Co at 2.53 Å and 5 Al at 2.72 to 2.84 Å. On Co it would change the volume by +27.3 Å³, ends 0.64 Å off the site, and has 10 Al at 2.70 to 3.11 Å.", "No site between the atoms was calculated. Each cell was relaxed again after the Bi had been pushed 0.3 Å off its place, so that no symmetry could hold it. That lowered the cell's energy by 0.08 eV for the lone Bi on Al1, and the results above are for that form. A lower form may still have been missed. Zero-point motion and the entropy of vibrations are left out."]}, "run_times": {"this_property": ["Choice of a supercell: 2 s on 16 vCPUs (AMD EPYC).", "r²SCAN single point, 17 runs: from 18 s (22 atoms, 500 k-points) to 3.8 min (88 atoms, 5×5×5 k-mesh) on 16 vCPUs (AMD EPYC), summing to 35 min.", "r²SCAN relaxation in a fixed cell, 19 runs (88 atoms, 16 k-points): from 27 s (4 steps) to 76 s (8 steps) on 16 vCPUs (AMD EPYC), summing to 18 min.", "Together these used 14 vCPU-hours.", "Its runs, timed or not, include those on the perfect crystal, but not any shared ones behind its elements' energies and its competing phases."]}}